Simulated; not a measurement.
{"formula": "Ba2ZnO3", "space_group": "C2/c", "property": "shifts of the vibrations at Γ with pressure", "method": {"name": "harmonic modes at Γ, from force constants by perturbation theory in r²SCAN, in cells with 2% less and more volume, with the shape and atoms relaxed", "program": "The DFT code, with our own scripts for the modes and their slopes", "known_error": "In our tests on 14 insulators without moments, half of 62 measured slopes, all under 10 cm⁻¹ per GPa, were met within 0.4, and nine in ten within 1.1."}, "notes": ["A Grüneisen parameter is −d ln ν/d ln V, and a slope is that times the frequency over the bulk modulus, both at zero pressure and 0 K.", "In our tests, two codes' Grüneisen parameters differed by up to 0.15 for lines above 170 cm⁻¹, and mostly by up to 0.4 for those from 90 to 150, and none under 90 was compared. For a line near 90 cm⁻¹ that pressure softens fast, they were −5.9 and −4.4.", "Polar modes are taken at their transverse frequencies.", "The cell's angles change too, so the axes' changes needn't add up to the volume's.", "The remaining notes are on the crystal's structure and ground state.", "The gap in r²SCAN is typically 20 to 30% too narrow, by our tests."], "values": {"highest_mode_slope_cm-1_per_GPa": 9.3, "highest_mode_gruneisen_parameter": 1.25, "least_gruneisen_parameter_of_modes_from_50_cm-1": 0.72, "modes": [{"frequency_cm-1": 54, "symmetry": "Bg", "allowed_in": "Raman", "gruneisen_parameter": 1.0, "slope_cm-1_per_GPa": 0.7, "kinetic_energy_and_motion": "Ba 74%, Zn 18%"}, {"frequency_cm-1": 57, "symmetry": "Bu", "allowed_in": "infrared", "gruneisen_parameter": 1.6, "slope_cm-1_per_GPa": 1.1, "kinetic_energy_and_motion": "Ba 89%"}, {"frequency_cm-1": 65, "symmetry": "Au", "allowed_in": "infrared", "gruneisen_parameter": 2.0, "slope_cm-1_per_GPa": 1.6, "kinetic_energy_and_motion": "Ba 93%"}, {"frequency_cm-1": 71, "symmetry": "Ag", "allowed_in": "Raman", "gruneisen_parameter": 1.5, "slope_cm-1_per_GPa": 1.4, "kinetic_energy_and_motion": "Ba 76%, Zn 17%"}, {"frequency_cm-1": 82, "symmetry": "Ag", "allowed_in": "Raman", "gruneisen_parameter": 2.2, "slope_cm-1_per_GPa": 2.2, "kinetic_energy_and_motion": "Ba 90%"}, {"frequency_cm-1": 84, "symmetry": "Bg", "allowed_in": "Raman", "gruneisen_parameter": 1.3, "slope_cm-1_per_GPa": 1.4, "kinetic_energy_and_motion": "Ba 87%"}, {"frequency_cm-1": 86, "symmetry": "Bg", "allowed_in": "Raman", "gruneisen_parameter": 1.9, "slope_cm-1_per_GPa": 2.0, "kinetic_energy_and_motion": "Ba 94%"}, {"frequency_cm-1": 87, "symmetry": "Ag", "allowed_in": "Raman", "gruneisen_parameter": 2.9, "slope_cm-1_per_GPa": 3.1, "kinetic_energy_and_motion": "Ba 85%"}, {"frequency_cm-1": 90, "symmetry": "Bu", "allowed_in": "infrared", "gruneisen_parameter": 2.4, "slope_cm-1_per_GPa": 2.7, "kinetic_energy_and_motion": "Ba 86%"}, {"frequency_cm-1": 92, "symmetry": "Au", "allowed_in": "infrared", "gruneisen_parameter": 2.7, "slope_cm-1_per_GPa": 3.0, "kinetic_energy_and_motion": "Ba 96%"}, {"frequency_cm-1": 98, "symmetry": "Bu", "allowed_in": "infrared", "gruneisen_parameter": 2.1, "slope_cm-1_per_GPa": 2.5, "kinetic_energy_and_motion": "Ba 91%"}, {"frequency_cm-1": 101, "symmetry": "Bg", "allowed_in": "Raman", "gruneisen_parameter": 1.2, "slope_cm-1_per_GPa": 1.6, "kinetic_energy_and_motion": "Ba 97%"}, {"frequency_cm-1": 107, "symmetry": "Ag", "allowed_in": "Raman", "gruneisen_parameter": 1.5, "slope_cm-1_per_GPa": 2.0, "kinetic_energy_and_motion": "Ba 94%"}, {"frequency_cm-1": 109, "symmetry": "Bg", "allowed_in": "Raman", "gruneisen_parameter": 1.4, "slope_cm-1_per_GPa": 1.8, "kinetic_energy_and_motion": "Ba 76%, Zn 20%"}, {"frequency_cm-1": 110, "symmetry": "Au", "allowed_in": "infrared", "gruneisen_parameter": 1.9, "slope_cm-1_per_GPa": 2.6, "kinetic_energy_and_motion": "Ba 88%"}, {"frequency_cm-1": 112, "symmetry": "Bu", "allowed_in": "infrared", "gruneisen_parameter": 2.1, "slope_cm-1_per_GPa": 2.9, "kinetic_energy_and_motion": "Zn 42%, O 29%, Ba 29%"}, {"frequency_cm-1": 119, "symmetry": "Bg", "allowed_in": "Raman", "gruneisen_parameter": 1.9, "slope_cm-1_per_GPa": 2.8, "kinetic_energy_and_motion": "Zn 41%, Ba 33%, O 26%"}, {"frequency_cm-1": 119, "symmetry": "Au", "allowed_in": "infrared", "gruneisen_parameter": 2.0, "slope_cm-1_per_GPa": 2.9, "kinetic_energy_and_motion": "Ba 94%"}, {"frequency_cm-1": 120, "symmetry": "Au", "allowed_in": "infrared", "gruneisen_parameter": 1.6, "slope_cm-1_per_GPa": 2.3, "kinetic_energy_and_motion": "Ba 87%"}, {"frequency_cm-1": 121, "symmetry": "Bg", "allowed_in": "Raman", "gruneisen_parameter": 1.3, "slope_cm-1_per_GPa": 2.0, "kinetic_energy_and_motion": "Ba 75%, Zn 16%"}, {"frequency_cm-1": 122, "symmetry": "Bu", "allowed_in": "infrared", "gruneisen_parameter": 1.4, "slope_cm-1_per_GPa": 2.1, "kinetic_energy_and_motion": "Ba 97%"}, {"frequency_cm-1": 126, "symmetry": "Ag", "allowed_in": "Raman", "gruneisen_parameter": 1.9, "slope_cm-1_per_GPa": 3.0, "kinetic_energy_and_motion": "Ba 83%"}, {"frequency_cm-1": 130, "symmetry": "Ag", "allowed_in": "Raman", "gruneisen_parameter": 1.3, "slope_cm-1_per_GPa": 2.0, "kinetic_energy_and_motion": "Ba 79%"}, {"frequency_cm-1": 136, "symmetry": "Au", "allowed_in": "infrared", "gruneisen_parameter": 2.3, "slope_cm-1_per_GPa": 3.8, "kinetic_energy_and_motion": "O 39%, Ba 31%, Zn 29%"}, {"frequency_cm-1": 141, "symmetry": "Ag", "allowed_in": "Raman", "gruneisen_parameter": 1.9, "slope_cm-1_per_GPa": 3.4, "kinetic_energy_and_motion": "Ba 47%, O 35%, Zn 18%"}, {"frequency_cm-1": 145, "symmetry": "Bu", "allowed_in": "infrared", "gruneisen_parameter": 2.2, "slope_cm-1_per_GPa": 3.9, "kinetic_energy_and_motion": "O 40%, Zn 33%, Ba 27%"}, {"frequency_cm-1": 153, "symmetry": "Bg", "allowed_in": "Raman", "gruneisen_parameter": 1.1, "slope_cm-1_per_GPa": 2.0, "kinetic_energy_and_motion": "Zn 55%, Ba 30%, O 15%"}, {"frequency_cm-1": 160, "symmetry": "Au", "allowed_in": "infrared", "gruneisen_parameter": 1.1, "slope_cm-1_per_GPa": 2.2, "kinetic_energy_and_motion": "O 55%, Zn 33%"}, {"frequency_cm-1": 163, "symmetry": "Ag", "allowed_in": "Raman", "gruneisen_parameter": 1.3, "slope_cm-1_per_GPa": 2.5, "kinetic_energy_and_motion": "O 63%, Zn 26%"}, {"frequency_cm-1": 165, "symmetry": "Bg", "allowed_in": "Raman", "gruneisen_parameter": 1.4, "slope_cm-1_per_GPa": 2.8, "kinetic_energy_and_motion": "O 52%, Zn 31%, Ba 17%"}, {"frequency_cm-1": 165, "symmetry": "Bu", "allowed_in": "infrared", "gruneisen_parameter": 1.1, "slope_cm-1_per_GPa": 2.2, "kinetic_energy_and_motion": "Zn 59%, Ba 22%, O 20%"}, {"frequency_cm-1": 170, "symmetry": "Bu", "allowed_in": "infrared", "gruneisen_parameter": 1.21, "slope_cm-1_per_GPa": 2.5, "kinetic_energy_and_motion": "O 59%, Zn 28%"}, {"frequency_cm-1": 173, "symmetry": "Ag", "allowed_in": "Raman", "gruneisen_parameter": 1.15, "slope_cm-1_per_GPa": 2.5, "kinetic_energy_and_motion": "O 43%, Zn 41%, Ba 16%"}, {"frequency_cm-1": 174, "symmetry": "Bg", "allowed_in": "Raman", "gruneisen_parameter": 1.55, "slope_cm-1_per_GPa": 3.3, "kinetic_energy_and_motion": "O 47%, Zn 44%"}, {"frequency_cm-1": 185, "symmetry": "Au", "allowed_in": "infrared", "gruneisen_parameter": 0.72, "slope_cm-1_per_GPa": 1.6, "kinetic_energy_and_motion": "O 54%, Zn 39%"}, {"frequency_cm-1": 196, "symmetry": "Bg", "allowed_in": "Raman", "gruneisen_parameter": 0.92, "slope_cm-1_per_GPa": 2.2, "kinetic_energy_and_motion": "O 92%"}, {"frequency_cm-1": 199, "symmetry": "Au", "allowed_in": "infrared", "gruneisen_parameter": 0.78, "slope_cm-1_per_GPa": 1.9, "kinetic_energy_and_motion": "O 64%, Zn 24%"}, {"frequency_cm-1": 204, "symmetry": "Ag", "allowed_in": "Raman", "gruneisen_parameter": 0.98, "slope_cm-1_per_GPa": 2.5, "kinetic_energy_and_motion": "Zn 49%, O 43%"}, {"frequency_cm-1": 206, "symmetry": "Bu", "allowed_in": "infrared", "gruneisen_parameter": 1.08, "slope_cm-1_per_GPa": 2.8, "kinetic_energy_and_motion": "O 82%, Zn 17%"}, {"frequency_cm-1": 216, "symmetry": "Bu", "allowed_in": "infrared", "gruneisen_parameter": 1.06, "slope_cm-1_per_GPa": 2.8, "kinetic_energy_and_motion": "O 88%"}, {"frequency_cm-1": 222, "symmetry": "Ag", "allowed_in": "Raman", "gruneisen_parameter": 0.78, "slope_cm-1_per_GPa": 2.1, "kinetic_energy_and_motion": "O 51%, Zn 43%"}, {"frequency_cm-1": 222, "symmetry": "Au", "allowed_in": "infrared", "gruneisen_parameter": 0.92, "slope_cm-1_per_GPa": 2.5, "kinetic_energy_and_motion": "Zn 69%, O 29%"}, {"frequency_cm-1": 236, "symmetry": "Bg", "allowed_in": "Raman", "gruneisen_parameter": 0.78, "slope_cm-1_per_GPa": 2.3, "kinetic_energy_and_motion": "O 84%, Zn 15%"}, {"frequency_cm-1": 250, "symmetry": "Au", "allowed_in": "infrared", "gruneisen_parameter": 1.02, "slope_cm-1_per_GPa": 3.2, "kinetic_energy_and_motion": "O 85%"}, {"frequency_cm-1": 251, "symmetry": "Bu", "allowed_in": "infrared", "gruneisen_parameter": 1.27, "slope_cm-1_per_GPa": 3.9, "kinetic_energy_and_motion": "O 83%, Zn 16%"}, {"frequency_cm-1": 254, "symmetry": "Au", "allowed_in": "infrared", "gruneisen_parameter": 0.93, "slope_cm-1_per_GPa": 2.9, "kinetic_energy_and_motion": "O 81%, Zn 18%"}, {"frequency_cm-1": 257, "symmetry": "Ag", "allowed_in": "Raman", "gruneisen_parameter": 0.85, "slope_cm-1_per_GPa": 2.7, "kinetic_energy_and_motion": "O 79%, Zn 18%"}, {"frequency_cm-1": 258, "symmetry": "Bg", "allowed_in": "Raman", "gruneisen_parameter": 1.55, "slope_cm-1_per_GPa": 4.9, "kinetic_energy_and_motion": "O 98%"}, {"frequency_cm-1": 270, "symmetry": "Ag", "allowed_in": "Raman", "gruneisen_parameter": 0.81, "slope_cm-1_per_GPa": 2.7, "kinetic_energy_and_motion": "O 85%"}, {"frequency_cm-1": 271, "symmetry": "Bu", "allowed_in": "infrared", "gruneisen_parameter": 1.39, "slope_cm-1_per_GPa": 4.6, "kinetic_energy_and_motion": "O 89%"}, {"frequency_cm-1": 298, "symmetry": "Bg", "allowed_in": "Raman", "gruneisen_parameter": 1.29, "slope_cm-1_per_GPa": 4.8, "kinetic_energy_and_motion": "O 95%"}, {"frequency_cm-1": 327, "symmetry": "Ag", "allowed_in": "Raman", "gruneisen_parameter": 1.23, "slope_cm-1_per_GPa": 5.0, "kinetic_energy_and_motion": "O 89%"}, {"frequency_cm-1": 329, "symmetry": "Bu", "allowed_in": "infrared", "gruneisen_parameter": 1.4, "slope_cm-1_per_GPa": 5.7, "kinetic_energy_and_motion": "O 93%"}, {"frequency_cm-1": 331, "symmetry": "Au", "allowed_in": "infrared", "gruneisen_parameter": 1.41, "slope_cm-1_per_GPa": 5.8, "kinetic_energy_and_motion": "O 90%"}, {"frequency_cm-1": 340, "symmetry": "Ag", "allowed_in": "Raman", "gruneisen_parameter": 1.33, "slope_cm-1_per_GPa": 5.6, "kinetic_energy_and_motion": "O 82%, Zn 17%"}, {"frequency_cm-1": 345, "symmetry": "Au", "allowed_in": "infrared", "gruneisen_parameter": 1.4, "slope_cm-1_per_GPa": 6.0, "kinetic_energy_and_motion": "O 79%, Zn 19%"}, {"frequency_cm-1": 374, "symmetry": "Bg", "allowed_in": "Raman", "gruneisen_parameter": 1.2, "slope_cm-1_per_GPa": 5.5, "kinetic_energy_and_motion": "O 94%"}, {"frequency_cm-1": 401, "symmetry": "Bu", "allowed_in": "infrared", "gruneisen_parameter": 1.21, "slope_cm-1_per_GPa": 6.0, "kinetic_energy_and_motion": "O 92%; stretches Zn–O"}, {"frequency_cm-1": 409, "symmetry": "Bg", "allowed_in": "Raman", "gruneisen_parameter": 1.41, "slope_cm-1_per_GPa": 7.1, "kinetic_energy_and_motion": "O 90%; stretches Zn–O"}, {"frequency_cm-1": 418, "symmetry": "Ag", "allowed_in": "Raman", "gruneisen_parameter": 1.49, "slope_cm-1_per_GPa": 7.7, "kinetic_energy_and_motion": "O 90%; stretches Zn–O"}, {"frequency_cm-1": 433, "symmetry": "Bu", "allowed_in": "infrared", "gruneisen_parameter": 1.61, "slope_cm-1_per_GPa": 8.6, "kinetic_energy_and_motion": "O 94%; stretches Zn–O"}, {"frequency_cm-1": 449, "symmetry": "Au", "allowed_in": "infrared", "gruneisen_parameter": 1.36, "slope_cm-1_per_GPa": 7.6, "kinetic_energy_and_motion": "O 95%; stretches Zn–O"}, {"frequency_cm-1": 457, "symmetry": "Bg", "allowed_in": "Raman", "gruneisen_parameter": 1.2, "slope_cm-1_per_GPa": 6.8, "kinetic_energy_and_motion": "O 92%; stretches Zn–O"}, {"frequency_cm-1": 475, "symmetry": "Bg", "allowed_in": "Raman", "gruneisen_parameter": 1.33, "slope_cm-1_per_GPa": 7.8, "kinetic_energy_and_motion": "O 92%; stretches Zn–O"}, {"frequency_cm-1": 477, "symmetry": "Ag", "allowed_in": "Raman", "gruneisen_parameter": 1.11, "slope_cm-1_per_GPa": 6.5, "kinetic_energy_and_motion": "O 97%; stretches Zn–O"}, {"frequency_cm-1": 483, "symmetry": "Bu", "allowed_in": "infrared", "gruneisen_parameter": 1.33, "slope_cm-1_per_GPa": 7.9, "kinetic_energy_and_motion": "O 93%; stretches Zn–O"}, {"frequency_cm-1": 507, "symmetry": "Au", "allowed_in": "infrared", "gruneisen_parameter": 1.02, "slope_cm-1_per_GPa": 6.4, "kinetic_energy_and_motion": "O 93%; stretches Zn–O"}, {"frequency_cm-1": 602, "symmetry": "Bu", "allowed_in": "infrared", "gruneisen_parameter": 1.23, "slope_cm-1_per_GPa": 9.2, "kinetic_energy_and_motion": "O 97%; stretches Zn–O"}, {"frequency_cm-1": 607, "symmetry": "Bg", "allowed_in": "Raman", "gruneisen_parameter": 1.25, "slope_cm-1_per_GPa": 9.3, "kinetic_energy_and_motion": "O 96%; stretches Zn–O"}], "bulk_modulus_GPa": 81, "percent_change_of_axes_for_1_percent_of_volume": {"a": 0.52, "b": 0.29, "c": 0.18}}, "structure": {"cell": {"a": 5.849, "b": 11.374, "c": 12.585, "beta": 93.29}, "sites": [["Ba", "8f", 0.2336, 0.2051, 0.3474], ["Ba", "8f", 0.2409, 0.1037, 0.925], ["Zn", "8f", 0.2294, 0.4983, 0.8362], ["O", "4e", 0, 0.003, 0.25], ["O", "4e", 0, 0.4063, 0.25], ["O", "8f", 0.1818, 0.3297, 0.8669], ["O", "8f", 0.2271, 0.0985, 0.5352]], "relaxed_in": "r²SCAN", "starting_structure": "a measured one from the Crystallography Open Database"}, "ground_state": {"method": "r²SCAN", "program": "dft", "energy_above_hull_meV_per_atom": 0, "magnetic_order": "none"}, "notes_on_the_results": {"notes": ["A separate calculation of its harmonic spectrum, by frozen waves, found no imaginary mode at its own wavevectors."]}, "run_times": {"this_property": ["r²SCAN relaxation in a fixed cell, 7 runs (24 atoms, 120 k-points): from 22 s (2 steps) to 36 s (5 steps) on 16 vCPUs (AMD EPYC), summing to 3.5 min.", "r²SCAN DFPT Γ-point phonons with their ground state, 3 runs (24 atoms, 24 k-points): 53 to 60 s each on 16 vCPUs (AMD EPYC), summing to 2.9 min.", "Together these used 1.7 vCPU-hours."]}}